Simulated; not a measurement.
{"formula": "La2RuSn2", "space_group": "C2/m", "property": "relaxed structure and formation energy", "method": {"name": "r²SCAN", "program": "dft", "known_error": "On alloys and other crystals with few anions or none in our tests, it missed measured formation enthalpies by 0.05 eV per atom and volumes by 1.5% on average. Its competing phases and elements may have used any of our builds. Put on one zero, their energies agreed within 0.13 meV per atom in nine of ten, but about one magnetic run in fifty ended in another state."}, "notes": ["The values with spin–orbit coupling rest on a further run, with no atom moved. All the others leave it out.", "The hull is built from a list of measured and predicted phases of these elements, in the same method. Most of those were relaxed by a learned potential and then loosely by DFT, which in a few left the potential's cell as it was.", "In our tests the cohesive energies of 22 transition metals missed by 0.4 eV per atom on average, and a compound carries its elements' errors in proportion.", "The states at the Fermi level are averaged over about 0.1 eV.", "A label such as La1 counts that element's sites, in the structure's order.", "The formation energy is relative to double hcp La, hcp Ru and grey Sn.", "Our list of phases has no other structure of this formula, so none was compared.", "r²SCAN puts grey tin, the reference for Sn, about 0.1 eV per atom too far below white tin, the metal (against the real difference in Mehl et al., arXiv:2010.07168). So a metal's formation energy can be about 0.1 eV too high for each Sn atom, as our fit to measured intermetallics also finds, with a wide scatter. That changes its energy above the hull only where elemental Sn is a competing phase."], "values": {"formation_energy_eV_per_atom": -0.681, "energy_above_hull_meV_per_atom": 63, "cohesive_energy_eV_per_atom": 4.82, "band_gap_eV": 0.0, "states_at_fermi_level_per_eV_per_atom": 0.76, "unenhanced_sommerfeld_coefficient_mJ_per_K2_per_mol_of_atoms": 1.8, "density_g_per_cm3": 7.51, "volume_Å3_per_atom": 27.26, "magnetic_order": "none", "formation_energy_with_spin_orbit_eV_per_atom": -0.684, "band_gap_with_spin_orbit_eV": 0.0, "states_at_fermi_level_with_spin_orbit_per_eV_per_atom": 0.77, "dimensions_of_bonding": 3, "is_polar": false, "nearest_neighbours_Å": {"Ru–Sn": 2.69, "La–Ru": 2.97}, "neighbours": {"La1": "4 Ru (1 at 2.97, 2 at 3.59 and 1 at 3.84 Å), 7 Sn at 3.30 to 3.57 Å and 4 La (1 at 3.76, 1 at 3.90 and 2 at 3.95 Å)", "La2": "2 Ru at 3.17 Å, 6 Sn at 3.29 to 3.54 Å and 4 La (1 at 3.90, 2 at 3.95 and 1 at 4.06 Å)", "Ru": "4 Sn (2 at 2.69, 1 at 2.78 and 1 at 2.85 Å) and 5 La (1 at 2.97, 2 at 3.17 and 2 at 3.59 Å)", "Sn1": "3 Ru (2 at 2.69 and 1 at 2.85 Å), 6 La at 3.32 to 3.57 Å and 3 Sn (2 at 3.41 and 1 at 3.58 Å)", "Sn2": "1 Ru at 2.78 Å, 1 Sn at 2.95 Å and 7 La at 3.29 to 3.54 Å"}, "lowest_mixture_of_other_formulas": [{"formula": "LaRuSn", "space_group": "C2/m", "share_of_atoms": 0.6, "formation_energy_eV_per_atom": -0.627, "structure_is_by_analogy": true}, {"formula": "LaSn", "space_group": "Cmcm", "share_of_atoms": 0.4, "formation_energy_eV_per_atom": -0.919, "structure_is_from": "the Materials Project"}], "energy_above_that_mixture_meV_per_atom": 63}, "structure": {"cell": {"a": 11.412, "b": 4.643, "c": 11.381, "beta": 115.31}, "sites": [["La", "4i", 0.0112, 0, 0.1695], ["La", "4i", 0.1904, 0, 0.6269], ["Ru", "4i", 0.2721, 0, 0.1708], ["Sn", "4i", 0.3283, 0, 0.9498], ["Sn", "4i", 0.4833, 0, 0.6216]], "relaxed_in": "r²SCAN", "before_relaxation": {"source": "a calculated one from the Alexandria database", "space_group": "C2/m", "cell": {"a": 11.417, "b": 4.62, "c": 11.404, "beta": 115.08}, "sites": [["La", "4i", 0.01, 0, 0.1702], ["La", "4i", 0.1905, 0, 0.6271], ["Ru", "4i", 0.2749, 0, 0.1732], ["Sn", "4i", 0.3312, 0, 0.9505], ["Sn", "4i", 0.4801, 0, 0.6199]]}}, "notes_on_the_results": {"notes": ["DFT reaches this structure both by itself and after a learned potential has taken the relaxation's first steps. No distortion of lower symmetry was looked for, except any that an order of spins or orbitals brings, so the crystal may be unstable against one.", "No lower state came from starting with parallel or opposed spins."]}, "run_times": {"relaxation_and_ground_state": ["The learned potential PET-MAD, first guess at the structure, which DFT may not use (10 atoms): 13 s on 4 vCPUs (AMD EPYC).", "r²SCAN single point, 3 runs (10 atoms): from 30 s (200 k-points, light settings) to 40 s (50 k-points, spin-polarised) on 4 vCPUs (Intel Xeon), summing to 1.8 min.", "r²SCAN single point, 9 runs (10 atoms): from 9 s to 57 s (both of those: 200 k-points, spin-polarised, light settings) on 16 vCPUs, summing to 4.9 min.", "r²SCAN relaxation, 3 runs (10 atoms): from 16 s (64 k-points, 6 steps) to 48 s (192 k-points, 12 steps) on 16 vCPUs (Intel Xeon), summing to 93 s.", "r²SCAN single point with band energies (10 atoms, 200 k-points, bands at 254 k-points): 68 s on 16 vCPUs (Intel Xeon).", "r²SCAN single point with density of states (10 atoms, 100 k-points, 800-point k-mesh for the density of states): 23 s on 16 vCPUs (Intel Xeon).", "r²SCAN+SOC single point with density of states (10 atoms, 100 k-points, 800-point k-mesh for the density of states): 99 s on 16 vCPUs (Intel Xeon).", "Together these used 2.7 vCPU-hours."]}}